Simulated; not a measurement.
{"formula": "KMoO2(PO4)", "space_group": "Fddd", "property": "orbital make-up of the electronic states", "method": {"name": "r²SCAN, with Löwdin's projections of the states", "program": "our DFT code", "known_error": "In our tests on 61 crystals, our DFT code and VASP agreed within 0.05 eV on a centre and 1 point on a share nine times in ten, but another choice of orbitals often changes a share by 10 to 60% of itself, and typically moves a centre by 0.1 eV, or by 0.3 for an early metal's d and 0.7 for a metal's p."}, "notes": ["Our DFT code projects the states on free atoms' orbitals, made orthogonal by Löwdin's method, and our own script averages over energy, so counts and shares are approximate.", "A shell's centre is the mean energy of the middle 80% of its filled states, over all its element's atoms, and its marks are the means around their 10% and 90% points. Its count includes its share of the bonds, so a formally empty shell has one too.", "What a shell has below the lowest energy that is counted, as in the 2s bands of N, O and F, is left out, so its count can be short.", "Energies are from the valence-band top, and states are counted down to −12 eV, or −17 for K 3p. A shell may have gaps between its marks, so its centre is a mean and needn't be a level. Weight in a distant band can pull a mark far out, and the centre too.", "The shares of the highest filled and the lowest empty state are means over any states that are degenerate with them. Those within 0.3 eV can differ, since a flatter band nearby can outweigh that state.", "The rest of the states lies in shells that aren't named, such as most elements' outer s, or in no orbital, as between the atoms. Most metals' empty p shells aren't projected on, so their neighbours' counts and shares take in part of that weight.", "The remaining notes are on the crystal's structure and ground state.", "In a wide-gap oxide of Ti, V, Nb, Ta, Mo or W, the gap in r²SCAN is typically 0 to 15% below the measured edge of absorption, by our tests."], "structure": {"origin_choice": 2, "cell": {"a": 11.142, "b": 12.373, "c": 15.503}, "sites": [["K", "16e", 0.3444, 0.125, 0.125], ["Mo", "16f", 0.125, 0.4029, 0.125], ["P", "16g", 0.125, 0.125, 0.4908], ["O", "32h", 0.0337, 0.0683, 0.4294], ["O", "32h", 0.0627, 0.0387, 0.7061], ["O", "32h", 0.0781, 0.3158, 0.2027]], "relaxed_in": "r²SCAN", "starting_structure": "a calculated one from the Materials Project"}, "values": {"filled_shells": {"K 3p": {"electrons_per_atom": 6.0, "centre_eV": -11.06, "lower_mark_eV": -11.1, "upper_mark_eV": -11.0}, "Mo 4d": {"electrons_per_atom": 3.4, "centre_eV": -4.0, "lower_mark_eV": -6.3, "upper_mark_eV": -2.2}, "P 3p": {"electrons_per_atom": 1.0, "centre_eV": -5.01, "lower_mark_eV": -6.4, "upper_mark_eV": -2.2}, "O 2p": {"electrons_per_atom": 4.9, "centre_eV": -2.52, "lower_mark_eV": -6.0, "upper_mark_eV": -0.5}}, "shares_within_0.3_eV_of_the_valence_band_top_percent": {"O 2p": 98, "the rest": 1}, "shares_within_0.3_eV_of_the_conduction_band_bottom_percent": {"Mo 4d": 62, "O 2p": 30, "P 3p": 1, "the rest": 7}, "shares_of_the_highest_filled_state_percent": {"O 2p": 99, "the rest": 1}, "shares_of_the_lowest_empty_state_percent": {"Mo 4d": 61, "O 2p": 29, "the rest": 9}}, "ground_state": {"method": "r²SCAN", "program": "our DFT code", "energy_above_hull_meV_per_atom": 0, "magnetic_order": "none"}, "notes_on_the_results": {"notes": ["The highest energy at which K 3p holds most of the states is −10.94 eV, and the next band begins 2.35 eV above that."]}, "run_times": {"this_property": ["Our DFT code, r²SCAN single point with density of states (36 atoms, 4×4×4 k-mesh, 8×8×8 k-mesh for the density of states): 87 s on 16 vCPUs (AMD EPYC)."]}}